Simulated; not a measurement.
{"formula": "CdSnSbP", "space_group": "Cc", "property": "point defect", "of": {"defect": "P on Sb's site"}, "method": {"name": "r²SCAN+rVV10 supercell at one k-point, searched from several starting structures in PBEsol, corrected for its size, and set against HSE06's band edges", "program": "VASP 6.6.1, with our DFT code for the band edges and the permittivity, and pydefect 0.10.1 for the correction", "known_error": "This sort of defect wasn't checked systematically, but donors' levels deeper than 0.1 eV were 0.4 eV from measured ones on average, and anion vacancies' 0.6 eV; formation energies were 0.5 eV off for Schottky and Frenkel pairs, nearly all in halides, and a like calculation of neutral oxygen vacancies was 0.8 eV off."}, "notes": ["An electron that might trap itself beside it wasn't sought. Only the nearest neighbours are listed, so longer bonds may be left out."], "caution": "Some of these results are doubtful; see the notes after them.", "values": {"host_band_gap_eV": 0.59, "stable_charges": [0], "transition_levels": [], "formation_energy_with_fermi_level_at_valence_band_top_eV": {"0": 0.13, "-1": 1.48}, "formation_energy_with_fermi_level_in_mid_gap_eV": 0.13, "growth_for_these_energies": {"favours_the_defect": "most", "chemical_potentials_from_elements_at_0_K_eV": {"P": -0.22, "Sb": 0.0}, "in_equilibrium_with": ["the phases into which the crystal would decompose, in its place", "solid CdSnP₂ from the Materials Project", "solid CdSnSb₂ from the Materials Project"]}}, "structure": {"cell": {"a": 8.801, "b": 8.81, "c": 7.432, "beta": 125.24}, "sites": [["Cd", "4a", 0, 0.1485, 0], ["Sn", "4a", 0.0355, 0.3877, 0.5012], ["Sb", "4a", 0.1457, 0.121, 0.7504], ["P", "4a", 0.1446, 0.3806, 0.251]], "relaxed_in": "r²SCAN+rVV10", "starting_structure": "a calculated one from the Open Quantum Materials Database"}, "ground_state": {"method": "r²SCAN+rVV10", "program": "our DFT code", "energy_above_hull_meV_per_atom": 20, "magnetic_order": "none"}, "notes_on_the_results": {"notes": ["Charges from +2 to −2 were calculated, in a supercell of 48 atoms whose images lie 11.5 Å apart. There, at one mean-value k-point, away from Γ, VASP relaxed 18 defect structures with PBEsol, and then, with r²SCAN+rVV10, the best at each charge that the defect held. A relaxation stops, often at its first step in the second functional, once it is predicted to gain under 4 meV more in the first or 8 meV in the second, and that gain is counted. One that runs out of steps may have up to 50 meV left. The size correction (after Kumagai and Oba) uses a static permittivity of 13.7 to 14.7 by axis, from our DFT code's perturbation theory with r²SCAN. That functional gives this crystal a direct gap of only 0.31 eV, so the permittivity is a rough one, from a coarse k-mesh that avoids the points of high symmetry.", "Aligned by the mean electrostatic potential, HSE06's valence-band top lies 0.17 eV below r²SCAN+rVV10's, and its conduction-band bottom 0.14 eV above r²SCAN+rVV10's, whose gap is 0.29 eV with the supercell's settings. These values leave out spin–orbit coupling, which narrows the ground state's gap by 0.07 eV. Unless it is said below, a deep level stays put while those edges move, so its depth changes by that edge's shift.", "The defect is neutral at every Fermi level, with no level in the gap.", "At a charge of 0, it has 2 Sn at 2.58 Å and 2 Cd at 2.62 Å, where Sb had 2 Sn at 2.80 Å and 2 Cd at 2.82 Å.", "These energies put the crystal 20 meV per atom above its competing phases of other formulas, which is within the functional's error, so it is taken as level with them, which narrows the chemical potentials' range or fixes them.", "These numbers aren't settled, and are only for information. With the Fermi level at the valence-band top, the formation energy came out at 2.54 eV at a charge of +2.", "With the Fermi level at the valence-band top, the formation energy is 2.98 eV at a charge of −2. By these runs that charge is never stable, and in a larger cell the defect may not keep it.", "The remaining notes are on the crystal's structure and ground state.", "In r²SCAN+rVV10, a gap as narrow as this crystal's is often half the real one, or less."]}, "run_times": {"this_property": ["Our DFT code, r²SCAN single point, 2 runs (8 atoms): 9 s (36 k-points) and 16 s (180 k-points) on 4 vCPUs (Intel Xeon 6975P-C).", "Our DFT code, r²SCAN single point with band energies, 5 runs (8 atoms): from 8 s (100 k-points, bands at 1 k-point) to 52 s (100 k-points, bands at 177 k-points) on 4 vCPUs, summing to 1.8 min.", "Our DFT code, HSE06 single point with band energies (8 atoms, 75 k-points, bands at 4 k-points): 2.3 min on 16 vCPUs (AMD EPYC).", "Our DFT code, r²SCAN DFPT permittivity and Born charges with their ground state (8 atoms, 32 k-points): 2.9 min on 4 vCPUs (AMD EPYC 9R45).", "Our DFT code, r²SCAN DFPT Γ-point phonons with their ground state (8 atoms, 32 k-points): 21 min on 4 vCPUs (AMD EPYC 9R45).", "pydefect, finite-size charge corrections, 17 runs: 2 to 3 s each on 4 vCPUs (AMD EPYC), summing to 41 s.", "Its runs, timed or not, include those on the perfect crystal, and any on an element, but not those behind its hull of competing phases."]}}